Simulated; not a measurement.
{"step": "H in the O vacancy + H on a nearby anion → the vacancy + H₂, in a cell of charge +2", "site": "a vacancy of O", "place": "0.7 Å into the amorphous Al₂O₃ from interface 1, amorphous InGaZn₄O₇ under amorphous Al₂O₃", "stack": "amorphous Al₂O₃ on amorphous InGaZn₄O₇", "series": ["the reactions of one O vacancy (at O94, a vacancy of O) in a stack of amorphous Al₂O₃ on amorphous InGaZn₄O₇, by the reagent", "the step H in the O vacancy + H on a nearby anion → the vacancy + H₂, in a cell of charge +2, at the O vacancy of amorphous Al₂O₃ in a stack of amorphous Al₂O₃ on amorphous InGaZn₄O₇, by its depth at interface 1, amorphous InGaZn₄O₇ under amorphous Al₂O₃"], "model": "The clean cell has 273 atoms and is 11.0 × 11.0 Å in the plane. It repeats 14 Å of amorphous InGaZn₄O₇ and 11 Å of amorphous Al₂O₃, with no vacuum. The periodic stack has 14 Å of amorphous InGaZn₄O₇ and 11 Å of amorphous Al₂O₃, with two abrupt interfaces and no hydrogen. Both glasses were melted and quenched together, with walls to keep their cations from mixing, on the learned potential NEP89, and then annealed on the learned potential PET-MAD, while a restraint kept the layers from polarising along the normal. This one was chosen from 10 that r²SCAN relaxed, by their energies, gaps, built-in fields and odd coordinations. r²SCAN aged it by keeping whichever of 490 local disturbances lowered it, and relaxed its atoms and its period at a fixed area. The disorder of so small a cell leaves a built-in field of about 0.6 V/nm in the amorphous Al₂O₃, in r²SCAN. It is one model of many possible local structures.", "method": "Plane-wave PAW DFT in our DFT code, with waves that fade out about a cutoff of 510 eV and end at 561, the one k-point (¼, ¼, ¼) and 0.01 eV of Gaussian smearing. A model of springs sketched routes for this step, with its possible partners and the sides from which they meet. A learned potential followed those, and proposed 4 routes. The meta-GGA r²SCAN took a single point at each one's top, and relaxed the ends of each, with all atoms free in a fixed lattice. It ran a climbing-image nudged elastic band of five inner images on 2 of them, and the one with about the lowest top is given, with a preference for the named bonds and for low ends. The screened hybrid HSE06 then relaxed that route's ends and band again. The values in the double range-separated hybrid HISS are single points on HSE06's structures. A charge's periodic images are removed by this study's own solution of Komsa and Pasquarello's model for layered dielectrics. A band edge is the bulk's in the same functional, lined up by the potential in its layer. Every functional's start, top and end were solved with a search for lower electronic states. This is one step at one site of one model, and another mechanism can be lower. The energies have no vibrations, tunnelling or temperature.", "known_errors": "Against 10 measured activation energies of H₂'s reaction with dangling bonds and of the H's loss, with zero-point terms, HSE06 was 0.35 eV off on average (16% of their size). That missed our marks, but beat predicting no change between like cases. The others' mean misses were: HISS 0.36 eV (17%), r²SCAN 0.39 eV (18%). At the Si and Ge of a channel, its barriers counted from H₂ in the gas were on average 0.33 eV too low (21%), and its energies to free an H atom 0.48 eV too high (18%). Some of the measured barriers count from H₂ dissolved in the oxide, which could move that first error by 0.1 eV (6%) either way. Those are all in Si, SiGe, SiC or SiO₂, and no other material's, passivant's or step's energy was checked. In 162 cases drawn at random, a wider search from another seed found a top over 0.1 eV lower in r²SCAN for 11, by up to 1.05 eV (65% of its barrier). In 124 cases, VASP's r²SCAN barrier on the same structures differed by 0.01 eV on average (0.9%).", "notes": ["In HSE06 the end's H₂ is stretched, so it is bound to the site and not free.", "In HSE06 and r²SCAN the top is that of the reactants' approach, and O234–H275 breaks between later images, so no rates are given.", "In r²SCAN another route's start, with the reactants placed otherwise, lies 1.52 eV under this one's, so the barrier from there is that much higher.", "The two paths differ in whether O101–Al146, Al188–O213, Al163–H275 and O104–Al146 change, so some of the functionals' spread may come from that."], "conventions": "The reaction energy is the end's less the start's. Each is this route's own local minimum, with the reactants or the products side by side, and their lowest form can lie well under it. Atoms keep their numbers in the clean stack, but for added ones and the site's own H, which follow those, and z runs across the layers. Each near atom is given in one periodic image, so a bond may cross the cell's edge. An IAO charge is an atom's charge in our DFT code's intrinsic atomic orbitals. This thin cell's gap is wider than the bulk's, so it can hold a carrier on atoms that it would leave in a thick layer.", "bonds_in_HSE06": {"broken": ["Zn48–O96", "Zn48–H274", "O87–Al192", "O101–Al146", "O234–H275"], "formed": ["Zn48–O87", "Zn62–O239", "Al163–H275", "H274–H275"]}, "barrier_eV": {"HSE06": 0.02, "HISS": 0.02, "r²SCAN": 0.02}, "reverse_barrier_eV": {"HSE06": 0.58, "HISS": 0.73, "r²SCAN": 0.64}, "reaction_energy_eV": {"HSE06": -0.56, "HISS": -0.72, "r²SCAN": -0.62}, "agreement_of_the_functionals": {"spread_of_the_barrier": "0.00 eV, where HSE06's barrier is 0.02 eV", "all_give_the_reaction_energy_one_sign": true}, "paths": {"HSE06": {"distance_along_it_angstrom": [0.0, 0.75, 1.96, 3.28, 4.24, 5.57, 6.94], "uncorrected_energy_eV": [0.0, 0.03, -0.13, -0.48, -0.5, -0.45, -0.56], "lengths_angstrom": {"Zn48–O87": [3.03, 2.95, 2.82, 2.72, 2.66, 2.51, 2.05], "Zn48–O96": [1.97, 1.98, 1.94, 1.94, 1.95, 2.12, 2.82], "Zn48–H274": [1.79, 1.9, 2.38, 2.9, 2.61, 2.7, 2.81], "Zn62–O239": [2.64, 2.34, 2.25, 2.21, 2.21, 2.19, 2.24], "O87–Al192": [2.03, 2.0, 1.94, 2.01, 2.05, 2.48, 2.79], "O101–Al146": [2.05, 2.05, 2.0, 1.98, 1.99, 2.16, 2.69], "Al157–H274": [3.56, 3.57, 3.61, 3.42, 3.61, 3.55, 4.01], "Al163–H274": [1.75, 1.73, 1.67, 2.04, 2.0, 2.01, 1.95], "Al163–H275": [2.44, 2.4, 2.32, 2.02, 2.07, 2.04, 1.93], "O234–H275": [0.99, 1.0, 1.03, 2.17, 2.85, 3.02, 3.39], "H274–H275": [1.56, 1.53, 1.35, 0.77, 0.77, 0.77, 0.78]}}, "r²SCAN": {"distance_along_it_angstrom": [0.0, 0.76, 1.86, 2.97, 3.98, 5.24, 6.46], "uncorrected_energy_eV": [0.0, 0.03, -0.1, -0.48, -0.48, -0.49, -0.61], "lengths_angstrom": {"Zn48–O87": [3.03, 2.96, 2.84, 2.77, 2.76, 2.51, 2.08], "Zn48–O96": [1.97, 1.98, 1.94, 1.94, 1.96, 2.14, 2.77], "Zn48–H274": [1.76, 1.86, 2.33, 2.79, 3.0, 2.81, 2.82], "Zn62–O239": [2.68, 2.36, 2.26, 2.23, 2.21, 2.18, 2.2], "O87–Al192": [2.03, 2.0, 1.94, 2.0, 2.06, 2.48, 2.76], "O104–Al146": [2.56, 2.61, 2.52, 2.35, 2.27, 2.25, 2.23], "Al157–H274": [3.53, 3.54, 3.57, 3.43, 3.41, 3.49, 3.82], "Al163–H274": [1.76, 1.74, 1.67, 1.96, 2.06, 2.04, 1.97], "Al188–O213": [2.11, 2.15, 2.16, 2.29, 2.37, 2.42, 2.44], "O234–H275": [1.0, 1.01, 1.04, 1.99, 2.36, 2.73, 3.32], "H274–H275": [1.55, 1.52, 1.33, 0.77, 0.76, 0.77, 0.77]}}}, "hydrogen's_vibrations_in_r²SCAN": {"moving_atoms_with_all_others_held": ["H274", "H275"], "harmonic_modes_per_cm": {"start": [794, 935, 1060, 1107, 1368, 2966], "top": [811, 964, 985, 1117, 1358, 2868], "end": [259, 364, 629, 678, 1123, 3910]}, "note": "The top's unstable mode needs atoms that are held here, so it isn't among these, and the top's zero-point term keeps a mode too many.", "zero_point_energy_to_add_eV": {"barrier": {"H": -0.008, "D": -0.005}, "reverse_barrier": {"H": 0.071, "D": 0.05}, "reaction_energy": {"H": -0.078, "D": -0.056}}}, "electrons_in_HSE06": {"gap of amorphous InGaZn₄O₇, eV": 2.47, "start": {"iao_charges": {"H274": -0.35, "H275": 0.38, "Al163": 1.17, "Al157": 1.3, "Zn48": 1.5, "O234": -0.73}}, "top": {"iao_charges": {"H274": -0.34, "H275": 0.37, "Al163": 1.17, "Al157": 1.3, "Zn48": 1.5, "O234": -0.73}}, "end": {"iao_charges": {"H274": 0.08, "H275": 0.05, "Al163": 1.3, "Al157": 1.3, "Zn48": 1.49, "O234": -0.89}}}, "ends_in_HSE06": {"start": [{"atom": "H274", "bonds_angstrom": {"Al163": 1.752, "Zn48": 1.786}, "bond_angles_degrees": [118.8]}, {"atom": "H275", "bonds_angstrom": {"O234": 0.994}}, {"atom": "Al163", "bonds_angstrom": {"O257": 1.697, "O245": 1.728, "H274": 1.752, "O116": 1.805}, "bond_angles_degrees": [103.7, 104.5, 107.7, 109.5, 115.7, 115.9]}, {"atom": "Al157", "bonds_angstrom": {"O137": 1.703, "O247": 1.726, "O265": 1.803, "O230": 1.858}, "bond_angles_degrees": [100.8, 101.0, 102.4, 110.8, 111.1, 129.7]}, {"atom": "Zn48", "bonds_angstrom": {"H274": 1.786, "O269": 1.898, "O142": 1.924, "O96": 1.967}, "bond_angles_degrees": [93.4, 96.3, 101.3, 102.3, 103.8, 151.6]}, {"atom": "O234", "bonds_angstrom": {"H275": 0.994, "Al148": 1.902, "Al161": 1.963, "Al192": 2.025}, "bond_angles_degrees": [93.0, 94.6, 100.8, 101.1, 124.7, 134.9]}], "end": [{"atom": "H274", "bonds_angstrom": {"H275": 0.784}}, {"atom": "H275", "bonds_angstrom": {"H274": 0.784, "Al163": 1.933}, "bond_angles_degrees": [79.7]}, {"atom": "Al163", "bonds_angstrom": {"O257": 1.657, "O245": 1.71, "O116": 1.785, "H275": 1.933}, "bond_angles_degrees": [93.8, 98.1, 108.1, 108.3, 122.0, 122.7]}, {"atom": "Al157", "bonds_angstrom": {"O137": 1.693, "O247": 1.725, "O265": 1.789, "O230": 1.859}, "bond_angles_degrees": [98.9, 101.9, 102.3, 110.7, 114.3, 128.6]}, {"atom": "Zn48", "bonds_angstrom": {"O142": 1.823, "O269": 1.852, "O87": 2.052}, "bond_angles_degrees": [103.0, 108.5, 145.0]}, {"atom": "O234", "bonds_angstrom": {"Al192": 1.766, "Al148": 1.777, "Al161": 1.834}, "bond_angles_degrees": [113.2, 113.6, 133.2]}]}, "near_atoms_in_HSE06_angstrom": {"start": {"H275": [-0.01, 0.0, 0.02], "O234": [-0.38, -0.52, 0.79], "H274": [0.49, 0.52, -1.37], "Al161": [1.27, -0.31, 1.84], "Al148": [-2.14, 0.19, 0.9], "O257": [2.3, -0.29, 0.48], "Al163": [2.09, -0.16, -1.2], "Al192": [-0.94, -2.22, -0.15], "Zn48": [-0.7, -0.32, -2.41], "O137": [-0.07, 2.55, 1.2], "O87": [-2.64, -1.1, -0.21], "O269": [-0.53, -2.13, -1.84], "O265": [-2.42, 1.73, 0.15], "O101": [0.58, -3.29, 0.04], "Al157": [-1.31, 3.15, 0.2], "O245": [2.19, -1.64, -2.09], "O270": [-2.27, 0.31, 2.64], "O262": [1.67, -1.84, 2.56], "O247": [-0.78, 3.26, -1.44], "Al146": [1.04, -3.1, -1.95], "O116": [3.45, 0.89, -1.75], "O96": [0.45, -0.22, -4.0], "O142": [-2.37, -0.39, -3.36], "Al179": [0.9, 3.91, 1.57], "Zn63": [-1.04, 0.84, -4.74], "Al180": [4.96, 0.44, -0.84], "Zn62": [-3.87, 0.75, -3.01], "Zn61": [3.9, -1.35, -3.07], "O230": [-1.57, 4.84, 0.93], "O273": [0.93, 5.09, 0.26], "O118": [-3.7, -2.94, -2.37], "Zn45": [-2.76, -2.14, -4.21], "O115": [-4.17, 3.81, -0.1], "O239": [5.49, -0.96, -1.85]}, "top, those over 0.1 Å from the start": {"Zn48": [-0.87, -0.34, -2.44], "O142": [-2.65, -0.59, -3.05], "Zn63": [-0.91, 0.97, -4.82], "Zn62": [-4.1, 0.62, -3.0], "O118": [-3.75, -3.04, -2.35]}, "end, those over 0.1 Å from the start": {"H275": [0.76, 1.06, -1.56], "O234": [-0.47, -0.73, 1.04], "H274": [0.7, 0.63, -2.21], "Al161": [1.15, -0.3, 1.79], "Al148": [-2.01, 0.13, 0.9], "O257": [2.14, -0.23, 0.39], "Al163": [2.19, -0.21, -1.27], "Al192": [-0.48, -2.31, 0.24], "Zn48": [-1.6, -0.99, -2.06], "O87": [-2.79, -0.88, -0.39], "O269": [-0.16, -2.0, -1.48], "O265": [-2.3, 1.73, 0.18], "O101": [0.74, -3.52, 0.44], "O245": [2.36, -1.63, -2.19], "Al146": [1.21, -3.02, -2.16], "O96": [0.43, -0.26, -3.88], "O142": [-2.58, -0.48, -3.51], "Zn63": [-1.05, 0.8, -4.52], "Al180": [4.93, 0.62, -0.75], "Zn62": [-4.16, 0.59, -3.01], "Zn61": [4.04, -1.29, -3.16], "Zn45": [-2.85, -2.25, -4.38], "O239": [5.51, -0.81, -1.89]}}, "other_routes_in_r²SCAN": ["Its top lies 0.25 eV over the given one's."], "run_times": ["r²SCAN relaxation in our DFT code (273 atoms): 41 s on 16 vCPUs (AMD EPYC).", "r²SCAN single point with a search for lower states in our DFT code, 4 runs (273 to 274 atoms): 141 to 220 s each on 16 vCPUs (AMD EPYC, Intel Xeon).", "sketches of the reaction's routes from a model of springs: 7 s on 2 vCPUs (AMD EPYC).", "searches for saddles and their ends with a learned potential, and not DFT (274 atoms): 80 s on one shared H100.", "r²SCAN single point in our DFT code, 4 runs (274 atoms): 59 to 77 s each on 16 vCPUs (AMD EPYC, Intel Xeon).", "r²SCAN relaxation of a reaction's end in our DFT code, 8 runs (274 atoms): 105 to 275 s each on 16 vCPUs (AMD EPYC, Intel Xeon).", "r²SCAN elastic band in our DFT code, 2 runs (274 atoms): 1,619 to 2,327 s each on 16 vCPUs (Intel Xeon).", "r²SCAN relaxation of a reaction's end in our DFT code, 2 runs (274 atoms): 15 to 21 s each on one H100.", "r²SCAN elastic band in our DFT code (274 atoms): 46 s on one H100.", "HSE06 relaxation in our DFT code (273 atoms): 400 s on 16 vCPUs (AMD EPYC).", "HSE06 single point with a search for lower states in our DFT code (273 atoms): 607 s on 32 vCPUs (AMD EPYC).", "HSE06 relaxation of a reaction's end in our DFT code, 2 runs (274 atoms): 20 s each on one H200.", "HSE06 elastic band in our DFT code (274 atoms): 136 s on one H200.", "HSE06 single point with a search for lower states in our DFT code, 3 runs (274 atoms): 42 to 43 s each on one H200.", "HISS single point with a search for lower states in our DFT code, 3 runs (274 atoms): 51 to 81 s each on one H200.", "HISS single point with a search for lower states in our DFT code (273 atoms): 625 s on 32 vCPUs (AMD EPYC).", "r²SCAN displacements of hydrogen in our DFT code, 3 runs (274 atoms): 305 to 667 s each on 16 vCPUs (AMD EPYC, Intel Xeon)."]}